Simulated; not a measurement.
{"formula": "Mn2RhAuN", "space_group": "P4/mmm", "property": "magnetic ground state among collinear orders", "method": {"name": "r²SCAN", "program": "dft", "known_error": "On metals of V to Ni other than oxides and halides in our tests, it told rightly whether a magnet has a net moment or is an antiferromagnet in 82 of 96, made strong magnets' net moments 14% too large on average, and gave moments to 13 of 22 that have no magnetic order. Its competing phases and elements may have used any of our builds. Put on one zero, their energies agreed within 0.13 meV per atom in nine of ten, but about one magnetic run in fifty ended in another state."}, "notes": ["The moments are spins alone, and a site's is that within a sphere whose radius is about 0.4 of its atom's shortest bond.", "The values with spin–orbit coupling rest on a further run, with no atom moved and the spins started along c. All the others leave it out.", "Plain r²SCAN's moments in the antiferromagnetic metals that we tested were about right where the measured ones are large, but 1 to 2 μB too high where those are about 2 μB or less. Plain r²SCAN also gives moments, small or large, to many metals that have no magnetic order.", "r²SCAN's large moments on Mn made several metals' volumes over 5% too large in our tests."], "caution": "Some of these results are doubtful; see the notes after them.", "values": {"magnetic_order": "antiferromagnetic", "kind_of_order_is_decided_in_this_method": true, "net_moment_μB_per_formula_unit": 0.0, "site_moments_μB": {"Mn": [3.34, -3.34]}, "with_spin_orbit": {"sizes_of_spin_moments_μB": {"Mn": 3.34}}, "without_it_on_the_same_k_points": {"sizes_of_spin_moments_μB": {"Mn": 3.34}}, "list_of_orders": [{"order": "the ground state's order (spins opposed in all of the Mn–Mn pairs at 2.85 Å, none of the bridged Mn–Mn pairs at 4.03 Å and all of the Mn–Mn pairs at 4.07 Å)", "energy_meV_per_magnetic_atom": -133}, {"order": "spins opposed in none of the Mn–Mn pairs at 2.85 Å, none of the bridged Mn–Mn pairs at 4.03 Å and all of the Mn–Mn pairs at 4.07 Å", "energy_meV_per_magnetic_atom": -42}, {"order": "spins opposed in all of the Mn–Mn pairs at 2.85 Å, none of the bridged Mn–Mn pairs at 4.03 Å and none of the Mn–Mn pairs at 4.07 Å", "energy_meV_per_magnetic_atom": -15.1}, {"order": "parallel spins", "energy_meV_per_magnetic_atom": 0}, {"order": "spins opposed in half of the Mn–Mn pairs at 2.85 Å, all of the bridged Mn–Mn pairs at 4.03 Å and none of the Mn–Mn pairs at 4.07 Å", "energy_meV_per_magnetic_atom": 36}]}, "structure": {"cell": {"a": 3.987, "c": 4.107}, "sites": [["Mn", "2e", 0, 0.5, 0.5], ["Rh", "1a", 0, 0, 0], ["Au", "1c", 0.5, 0.5, 0], ["N", "1b", 0, 0, 0.5]], "relaxed_in": "r²SCAN", "starting_structure": "a calculated one from the Alexandria database"}, "ground_state": {"method": "r²SCAN", "program": "dft", "energy_above_hull_meV_per_atom": 1}, "notes_on_the_results": {"notes": ["By their coarse meshes of k-points, the list's energies can be several meV off.", "Spins are opposed in all of the Mn–Mn pairs at 2.82 Å and in none at 3.99 Å. The pairs that N bridges at over 140° are Mn–N–Mn at 3.99 Å (180°), all parallel.", "This is the lowest state found from eight collinear starts. The list's distances and energies, per Mn, are from rougher runs with fewer k-points, on the structure relaxed from parallel spins. With the two compared states relaxed and with the full k-points, this state lies 144 meV per Mn below parallel spins. The list leaves out further states, from −13.9 up."]}}